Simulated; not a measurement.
{"formula": "RbTaO3", "space_group": "C2/m", "property": "point defect", "of": {"defect": "F on O's site", "site": ["O", "4i", 0.3315, 0, 0.909]}, "method": {"name": "HSE06 supercell at one k-point, with the atoms held where r²SCAN left them after a search in PBEsol, and corrected for its size", "program": "VASP 6.6.1, with our DFT code for the band gap and the permittivities, and pydefect 0.10.1 for the correction"}, "notes": ["Only the nearest neighbours are listed, so longer bonds may be left out.", "In such a compound of Ta, HSE06's gap may be too wide as well as too narrow, and the levels' depths err with it.", "The remaining notes are on the crystal's structure and ground state.", "In a wide-gap oxide of Ti, V, Nb, Ta, Mo or W, the gap in r²SCAN is typically 0 to 15% below the measured edge of absorption, by our tests."], "caution": "Some of these results are doubtful; see the notes after them.", "values": {"host_band_gap_eV": 5.13, "stable_charges": [1, 0], "further_charges_may_be_stable": true, "transition_levels": [{"charges": "+1/0", "above_valence_band_eV": null, "below_conduction_band_eV": null}]}, "structure": {"cell": {"a": 9.614, "b": 8.52, "c": 8.169, "beta": 95.06}, "sites": [["Rb", "4g", 0, 0.234, 0], ["Rb", "4i", 0.3382, 0, 0.2608], ["Ta", "4h", 0, 0.1894, 0.5], ["Ta", "4i", 0.2604, 0, 0.6959], ["O", "4i", 0.1227, 0, 0.448], ["O", "4i", 0.3315, 0, 0.909], ["O", "8j", 0.1135, 0.34, 0.3977], ["O", "8j", 0.1197, 0.1672, 0.7111]], "relaxed_in": "r²SCAN", "starting_structure": "a measured one from the Crystallography Open Database"}, "ground_state": {"method": "r²SCAN", "program": "our DFT code", "energy_above_hull_meV_per_atom": 0, "magnetic_order": "none"}, "notes_on_the_results": {"notes": ["Charges from +1 to −1 were calculated, in a supercell of 60 atoms whose images lie 9.6 Å apart. There, at one mean-value k-point, away from Γ, VASP relaxed eleven defect structures with PBEsol, and then, with r²SCAN, the best at each charge that the defect held. A relaxation stops, often at its first step in the second functional, once it is predicted to gain under 4 meV more in the first or 8 meV in the second, and that gain is counted. One that runs out of steps may have up to 50 meV left. The size correction (after Kumagai and Oba) uses a static permittivity of 8 to 22 by axis. Of three sites it is on the one that is lowest at a charge of +1, by 0.06 and 0.26 eV in PBEsol. Its other charges were started only there, and on another site its levels may differ. Of the four sites that O has, only three were calculated.", "VASP then ran HSE06 on two of the defect's structures and on the perfect cell, with the atoms held. Those are the states that were stable in r²SCAN or might become so, and the hybrid hasn't tested any other charge. The valence-band top is the perfect cell's highest level, moved by r²SCAN's step from its k-point to the true top, and the gap of 5.1 eV is HSE06's by our DFT code. These values leave out spin–orbit coupling, which narrows the ground state's gap by 0.03 eV.", "As the Fermi level rises through the gap, the defect's charge goes from +1 to 0. (+1/0) isn't settled: at a charge of 0, the study in r²SCAN, with self-interaction taken out, traps its electron, and the hybrid binds it less than that study does, and by under 0.6 eV if at all, on a structure from that study. It isn't known whether the defect can turn negative.", "Counting from the valence-band top, the study from r²SCAN's energies, in the same gap, has (+1/0) at 4.37 eV. That study's energy at a charge of 0 isn't plain r²SCAN's, whose self-interaction tends to spread a carrier. The trapped electron's energy is taken from its orbital, as calculated in the same structure without that carrier.", "At a charge of +1, it has 1 Ta at 2.02 Å and 1 Rb at 2.89 Å, where O had 1 Ta at 1.81 Å and 1 Rb at 2.87 Å.", "With self-interaction taken out, the study in r²SCAN traps an electron 0.76 eV from the conduction-band bottom, at a charge of 0. Methods can differ by half an eV or more on such a carrier, even on one structure.", "At a charge of −1 the extra electrons spread widely from each of the search's usual starting structures that settled in PBEsol, whose conduction band lies too low. So three distorted starting structures were relaxed again at a k-point where that band lies 0.09 eV higher. None gave a settled structure with those electrons localised in the gap. A DX centre isn't ruled out.", "These further numbers aren't settled. A state at a charge of 0 isn't counted, since a carrier is bound less than in r²SCAN with its self-interaction taken out. If it is counted, then by HSE06's own states, at +1 and 0, (+1/0) lies 0.30 eV below the conduction-band bottom.", "No starting structure put a second electron into the first one's distortion, so a state with two may lie lower than any here, which would deepen its level or add one."], "on_the_method": {"known_error": "Twenty donors' levels were 0.13 eV from measured ones on average, but the eight deeper than 0.1 eV were 0.3 off and the worst 1.2."}}, "run_times": {"this_property": ["Our DFT code, r²SCAN single point (20 atoms, 32 k-points): 14 s on 4 vCPUs (Intel Xeon 6975P-C).", "Our DFT code, HSE06 single point with band energies (20 atoms, 18 k-points, bands at 4 k-points): 80 s on 16 vCPUs (AMD EPYC).", "Our DFT code, r²SCAN single point with band energies (20 atoms, 75 k-points, bands at 4 k-points): 17 s on 4 vCPUs (Intel Xeon Platinum 8488C).", "Our DFT code, r²SCAN DFPT Γ-point phonons, permittivity and Born charges with their ground state (20 atoms, 32 k-points, further k-points of its own for the field's response): 31 s on 16 vCPUs (AMD EPYC).", "pydefect, finite-size charge corrections, 14 runs: 2 to 3 s each on 4 vCPUs (AMD EPYC), summing to 38 s.", "Its runs, timed or not, include those on the perfect crystal, and the semilocal search for the defect's structures."]}}